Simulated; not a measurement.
{"formula": "Cs3As5O9", "space_group": "P31m", "property": "Seebeck coefficient against doping and temperature", "of": {"carriers": "electrons"}, "method": {"name": "Boltzmann equation at a constant relaxation time, on r²SCAN's bands with spin–orbit coupling", "program": "The DFT code and BoltzTraP2 26.3.1", "known_error": "In our only tests with gaps over 1 eV in r²SCAN, on three oxides and TiCoSb, whose gaps reach 2.2 eV, it fell short of all 14 measured coefficients, typically by a third."}, "notes": ["BoltzTraP2 interpolated the bands from 102 k-points that symmetry leaves distinct, and misses further points near the edges by about 1 meV.", "Each mass is that of one parabolic band with as many electrons and the same conductivity or Seebeck coefficient.", "The values without an axis are for grains of all orientations side by side.", "While one sign of carrier conducts, the coefficient depends on how the relaxation time changes with energy, and not on its length. The second set of values has scattering in proportion to the density of states, which in doped crystals missed measurements by more, nearly always falling short, and sometimes had the wrong sign.", "The highest power factor is sought among the dopings of 10¹⁷ to 10²¹ per cm³ that give the coefficient the carriers' own sign, and leave the Fermi level within 0.5 eV of the gap.", "Doping only moves the Fermi level in the static crystal's bands, which is crude at 10²¹ per cm³. Phonon drag and polarons are left out, and whether the crystal can be so doped or so heated isn't calculated.", "The remaining notes are on the crystal's structure and ground state.", "The gap in r²SCAN is typically 20 to 30% too narrow, by our tests."], "structure": {"cell": {"a": 8.586, "c": 6.039}, "sites": [["Cs", "3c", 0.3703, 0, 0], ["As", "2b", "1/3", "2/3", 0.473], ["As", "3c", 0.7385, 0, 0.5046], ["O", "3c", 0.6822, 0, 0.2386], ["O", "6d", 0.1839, 0.7123, 0.629]], "relaxed_in": "r²SCAN", "starting_structure": "a measured one from the Crystallography Open Database"}, "values": {"net_doping_per_cm3": [1e+18, 1e+19, 1e+20, 1e+21], "seebeck_coefficient_microvolt_per_K": {"300 K": [-446, -252, -93, -34], "600 K": [-539, -342, -160, -53], "900 K": [-599, -402, -213, -76]}, "seebeck_coefficient_with_scattering_by_density_of_states_microvolt_per_K": {"300 K": [-395, -205, -59, 56], "600 K": [-482, -287, -108, 41], "900 K": [-534, -337, -148, 16]}, "seebeck_coefficient_by_axis_microvolt_per_K": {"a": {"300 K": [-447, -253, -94, -35], "600 K": [-540, -344, -162, -55], "900 K": [-601, -404, -216, -78]}, "c": {"300 K": [-441, -248, -86, -25], "600 K": [-528, -331, -148, -40], "900 K": [-583, -386, -197, -57]}}, "conductivity_over_relaxation_time_1e18_per_ohm_m_s": {"300 K": [0.044, 0.43, 4.2, 24], "600 K": [0.041, 0.41, 3.9, 21], "900 K": [0.035, 0.34, 3.2, 18]}, "conductivity_over_relaxation_time_by_axis_1e18_per_ohm_m_s": {"a": {"300 K": [0.055, 0.55, 5.4, 33], "600 K": [0.053, 0.52, 5.0, 29], "900 K": [0.045, 0.45, 4.2, 24]}, "c": {"300 K": [0.02, 0.2, 1.8, 7.7], "600 K": [0.018, 0.18, 1.6, 7.0], "900 K": [0.014, 0.14, 1.3, 6.1]}}, "fermi_level_above_the_conduction_band_bottom_eV": {"300 K": [-0.07, 0.0, 0.1, 0.37], "600 K": [-0.19, -0.07, 0.08, 0.34], "900 K": [-0.35, -0.17, 0.03, 0.3]}, "conductivity_mass_in_electron_masses": {"300 K": [0.65, 0.65, 0.67, 1.2], "600 K": [0.69, 0.69, 0.72, 1.3], "900 K": [0.81, 0.82, 0.87, 1.5]}, "seebeck_mass_in_electron_masses": {"300 K": [0.69, 0.69, 0.71, 1.1], "600 K": [0.71, 0.71, 0.73, 0.9], "900 K": [0.76, 0.76, 0.77, 0.87]}, "highest_power_factor_over_relaxation_time_1e10_W_per_m_K2_s": {"300 K": 3.8, "600 K": 10, "900 K": 16}, "doping_at_that_power_factor_per_cm3": {"300 K": 5e+19, "600 K": 1e+20, "900 K": 2e+20}, "seebeck_coefficient_at_that_power_factor_microvolt_per_K": {"300 K": -128, "600 K": -142, "900 K": -156}, "gap_of_these_bands_eV": 3.67}, "ground_state": {"method": "r²SCAN", "program": "dft", "energy_above_hull_meV_per_atom": 0, "magnetic_order": "none"}, "notes_on_the_results": {"notes": ["The bands have a gap of 3.67 eV, against a gap of 3.68 eV without spin–orbit coupling.", "Within 0.3 eV of their bottom, the conduction bands have minima at A (one valley). Valleys with a barrier of under 15 meV between them count as one."]}, "run_times": {"this_property": ["r²SCAN+SOC single point with band energies, 3 runs (17 atoms, 36 k-points): from 27 s (bands at 18 k-points) to 67 s (bands at 64 k-points) on 16 vCPUs (AMD EPYC), summing to 2.5 min.", "BoltzTraP2, band interpolation and Boltzmann transport (17 atoms, 22 bands, 102 irreducible k-points): 4 s on 4 vCPUs (Intel Xeon).", "BoltzTraP2, band interpolation and search for valleys (17 atoms, 22 bands, 102 irreducible k-points): 2 s on 4 vCPUs (Intel Xeon).", "Together these used 40 vCPU-minutes."]}}